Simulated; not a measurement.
{"material": "amorphous Hf₇₁Zr₂₂Al₇ oxide", "family": "amorphous high-κ oxides", "design": {"base": "Hf", "second": "Al", "second_percent": 7, "third": "Zr", "third_percent": 22, "fourth": null, "fourth_percent": 0, "nitrogen": 0}, "nominal_atomic_percent": {"Al": 2.36, "Hf": 23.95, "O": 66.27, "Zr": 7.42}, "method": "One cell of this glass, which learned potentials quenched from the melt and DFT then relaxed. One cell's values scatter about the glass's. Springs kept the hot anions from pairing. So fast a quench leaves more disorder than a real glass has, and the composition may really crystallise or unmix. VASP then calculated the cells in r²SCAN+rVV10 at one k-point, without spin. A cell counts as relaxed if no force is over 0.15 eV/Å. A learned potential proposes how the ions follow a strain or a field, and directions in which it slides are pinned. That can leave one cell's modulus a fifth too high. The moduli are Voigt's averages, an upper bound. Neighbours are counted within 1.32 times the cation's usual distance to its three nearest anions, and their means are over the cations. The mean bond length averages each kind of bond's median. The formation energy is from the elements' crystals and molecules, whose runs had their own cutoff and k-meshes, with no correction. The electrons' responses are plain r²SCAN's. The spectrum is of independent electrons on a finer mesh, with the empty bands raised by HSE06's shift. Tauc's line is fitted where α is 30,000 to 200,000 per cm, and no gap is given where it ends well below the cells' lowest transitions. The index is at 633 nm, from ε∞ in a finite field, with that spectrum's dispersion.", "check_against_measurements": {"summary": "Against measurements on dense films and bulk glasses of oxides and oxynitrides, this method's mean error, and its root-mean-square error in a change, were: density 1% low and 5% (45 cases); Young's modulus 18% low and 21% (29 cases); index 1% high and 3% (34 cases); dielectric constant κ 3% low and 37% (76 cases); Tauc gap 13% low and 23% (31 cases, and 1 with no value). Over amorphous materials of all sorts, they were 1% high and 2% for 50 bond lengths, and 1% high and 13% for 53 coordination numbers. No formation energy or thermal conductivity was compared.", "properties": {"density": {"bar": "met", "least_change_taken_as_resolved": "12%"}, "Young's modulus": {"bar": "missed, with an error in a change of 21% (23% among films), against a bar of 11% and 64% for predicting no change", "least_change_taken_as_resolved": "26%"}, "refractive index": {"bar": "missed, with an error in a change of 4.1% among films, against a bar of 3.5% and 19% for predicting no change", "least_change_taken_as_resolved": "7%"}, "dielectric constant κ": {"bar": "missed, with an error in a change of 37% (45% among films), against a bar of 15% and 90% for predicting no change", "least_change_taken_as_resolved": "57%"}, "Tauc gap": {"bar": "missed, with an error in a change of 23%, against a bar of 9% and 39% for predicting no change", "least_change_taken_as_resolved": "26%"}, "mean bond length": {"bar": "missed, with an error in a change of 2.7% among films, against a bar of 2% and 22% for predicting no change", "least_change_taken_as_resolved": "4%"}, "mean coordination number": {"bar": "missed, with an error in a change of 13% (15% among films), against a bar of 10% and 69% for predicting no change", "least_change_taken_as_resolved": "17%"}}}, "atoms_in_the_cell": {"Al": 2, "Hf": 24, "O": 65, "Zr": 7}, "density_g_per_cm3": 8.069, "youngs_modulus_gpa": 144.387, "mean_coordination": 6.242, "mean_bond_length_angstrom": 2.087, "formation_energy_ev_per_atom": -3.675, "bulk_modulus_gpa": 127.881, "shear_modulus_gpa": 55.033, "failures": [], "structure_from_the_learned_potential": {"cubic_cell_side_angstrom": 10.76, "positions_angstrom": {"Al": [[8.437, 7.766, 6.517], [0.179, 7.492, 4.285]], "Hf": [[1.713, 0.778, 0.085], [4.645, 7.267, 10.673], [6.084, 6.987, 3.472], [5.285, 4.756, 6.031], [1.818, 6.956, 1.355], [5.94, 2.314, 2.98], [4.39, 10.331, 9.37], [7.309, 1.487, 0.124], [5.246, 2.636, 8.443], [6.773, 4.734, 0.906], [9.12, 6.579, 1.984], [3.045, 8.703, 4.653], [0.038, 2.608, 5.298], [10.099, 9.707, 1.449], [1.741, 8.577, 8.467], [7.352, 8.71, 9.671], [4.661, 9.962, 1.86], [3.223, 3.911, 0.636], [2.211, 2.224, 7.601], [2.064, 1.311, 3.29], [8.374, 3.605, 8.602], [9.977, 0.824, 8.852], [7.642, 9.685, 4.154], [8.416, 4.829, 4.648]], "O": [[3.793, 8.279, 9.064], [8.425, 1.725, 7.797], [1.267, 3.803, 6.656], [1.044, 0.065, 1.906], [5.829, 9.061, 3.229], [9.816, 4.975, 8.846], [4.087, 1.909, 3.682], [9.332, 3.731, 6.495], [8.998, 8.164, 0.371], [4.486, 9.858, 5.697], [8.619, 7.894, 8.308], [8.174, 10.586, 10.044], [3.502, 8.254, 1.352], [7.924, 7.815, 3.148], [0.171, 1.364, 6.96], [1.036, 8.012, 10.416], [1.37, 3.236, 3.935], [4.541, 7.368, 4.805], [8.694, 0.148, 5.555], [4.959, 6.208, 7.299], [0.079, 9.732, 7.802], [0.329, 0.861, 4.32], [6.712, 5.87, 5.06], [5.757, 1.11, 9.689], [6.031, 1.436, 6.861], [4.053, 3.254, 6.841], [6.94, 8.452, 5.864], [1.071, 9.012, 4.822], [9.508, 8.499, 5.242], [5.615, 9.212, 0.137], [6.404, 6.89, 9.895], [8.722, 10.406, 2.598], [3.655, 0.262, 0.436], [3.212, 10.272, 3.341], [4.016, 4.775, 4.491], [10.67, 10.635, 10.489], [3.134, 5.904, 10.709], [9.071, 2.326, 10.076], [6.504, 0.788, 4.371], [9.001, 6.13, 6.221], [9.076, 2.886, 4.282], [0.981, 1.936, 9.273], [0.981, 6.247, 5.444], [2.305, 10.35, 9.24], [9.968, 5.873, 3.711], [5.53, 6.318, 1.628], [2.07, 7.166, 3.425], [2.178, 2.336, 1.395], [4.951, 3.63, 1.504], [2.819, 8.351, 6.722], [7.599, 5.299, 2.751], [6.686, 3.861, 7.401], [6.566, 3.364, 4.711], [6.073, 0.735, 1.683], [10.672, 8.056, 2.487], [3.489, 3.149, 9.491], [0.051, 6.004, 0.839], [5.98, 9.368, 8.288], [2.247, 5.037, 2.079], [7.417, 2.923, 1.646], [3.882, 0.986, 7.906], [6.696, 3.476, 9.917], [0.6, 6.878, 8.197], [8.418, 5.618, 0.277], [2.442, 1.314, 5.714]], "Zr": [[2.186, 5.117, 4.098], [5.004, 8.131, 6.912], [10.077, 6.78, 9.863], [10.75, 5.382, 7.001], [10.628, 10.248, 5.822], [4.473, 1.035, 5.637], [7.684, 1.915, 5.842]]}}, "structure_relaxed_by_dft": {"cubic_cell_side_angstrom": 10.738, "positions_angstrom": {"Al": [[8.418, 7.734, 6.502], [0.175, 7.475, 4.276]], "Hf": [[1.708, 0.786, 0.079], [4.623, 7.256, 10.645], [6.06, 6.96, 3.472], [5.272, 4.743, 6.014], [1.808, 6.951, 1.358], [5.93, 2.323, 2.973], [4.394, 10.323, 9.345], [7.298, 1.493, 0.136], [5.241, 2.636, 8.429], [6.75, 4.747, 0.897], [9.099, 6.565, 1.975], [3.042, 8.682, 4.649], [0.041, 2.588, 5.281], [10.082, 9.692, 1.437], [1.736, 8.571, 8.455], [7.336, 8.689, 9.671], [4.649, 9.947, 1.852], [3.202, 3.91, 0.634], [2.214, 2.207, 7.586], [2.058, 1.305, 3.278], [8.356, 3.608, 8.593], [9.958, 0.823, 8.83], [7.611, 9.661, 4.142], [8.398, 4.812, 4.635]], "O": [[3.784, 8.275, 9.04], [8.407, 1.727, 7.787], [1.272, 3.781, 6.643], [1.058, 0.044, 1.901], [5.8, 9.033, 3.23], [9.81, 4.964, 8.828], [4.077, 1.913, 3.662], [9.319, 3.712, 6.477], [8.972, 8.147, 0.379], [4.486, 9.833, 5.694], [8.591, 7.87, 8.294], [8.158, 10.557, 10.055], [3.483, 8.248, 1.347], [7.9, 7.799, 3.139], [0.172, 1.349, 6.942], [1.03, 8.017, 10.402], [1.371, 3.226, 3.926], [4.525, 7.333, 4.808], [8.669, 0.13, 5.552], [4.938, 6.185, 7.3], [0.072, 9.704, 7.796], [0.321, 0.846, 4.305], [6.706, 5.861, 5.064], [5.759, 1.109, 9.663], [6.014, 1.45, 6.84], [4.041, 3.245, 6.82], [6.924, 8.424, 5.845], [1.07, 8.988, 4.815], [9.488, 8.46, 5.224], [5.607, 9.185, 0.138], [6.393, 6.854, 9.892], [8.713, 10.385, 2.604], [3.653, 0.268, 0.43], [3.212, 10.258, 3.346], [4.034, 4.758, 4.444], [10.647, 10.619, 10.463], [3.119, 5.891, 10.672], [9.051, 2.331, 10.054], [6.492, 0.793, 4.354], [8.994, 6.103, 6.21], [9.046, 2.864, 4.272], [0.966, 1.94, 9.254], [0.986, 6.234, 5.429], [2.304, 10.351, 9.207], [9.953, 5.855, 3.7], [5.498, 6.314, 1.624], [2.071, 7.153, 3.418], [2.179, 2.328, 1.398], [4.935, 3.637, 1.489], [2.815, 8.342, 6.709], [7.567, 5.3, 2.741], [6.672, 3.863, 7.386], [6.556, 3.372, 4.701], [6.056, 0.738, 1.677], [10.654, 8.036, 2.478], [3.47, 3.124, 9.472], [0.055, 5.993, 0.834], [5.985, 9.35, 8.279], [2.232, 5.028, 2.071], [7.399, 2.935, 1.647], [3.884, 0.981, 7.881], [6.677, 3.475, 9.898], [0.602, 6.877, 8.173], [8.409, 5.608, 0.263], [2.427, 1.307, 5.694]], "Zr": [[2.191, 5.104, 4.087], [4.989, 8.109, 6.91], [10.055, 6.766, 9.84], [0.011, 5.365, 6.992], [10.602, 10.219, 5.809], [4.467, 1.028, 5.616], [7.675, 1.907, 5.833]]}}, "run_times": ["melt and quench on the learned potential PET-MAD-S 1.6 (with VASP's single points, to correct its pressure), 6 runs (98 to 103 atoms): 4,079 to 8,638 s each on 4 vCPUs (AMD EPYC, Intel Xeon).", "r²SCAN+rVV10 relaxation in VASP, 6 runs (98 to 103 atoms): 354 to 826 s each on 16 vCPUs (AMD EPYC).", "r²SCAN response to a field in VASP, 4 runs (98 to 103 atoms): 934 to 2,095 s each on 16 vCPUs (AMD EPYC, Intel Xeon).", "r²SCAN+rVV10 force constants in VASP, 4 runs (98 to 103 atoms): 515 to 872 s each on 16 vCPUs (AMD EPYC).", "r²SCAN+rVV10 elastic constants in VASP, 6 runs (98 to 103 atoms): 835 to 2,017 s each on 16 vCPUs (AMD EPYC, Intel Xeon).", "HSE06 levels in VASP, 4 runs (98 to 103 atoms): 267 to 418 s each on 16 vCPUs (AMD EPYC).", "r²SCAN optical spectrum in VASP, 4 runs (98 to 103 atoms): 553 to 922 s each on 16 vCPUs (AMD EPYC, Intel Xeon)."]}